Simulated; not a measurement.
{"formula": "Gd2BiAuO6", "space_group": "P-1", "property": "electric field gradients and quadrupole couplings", "method": {"name": "r²SCAN", "program": "dft", "known_error": "These runs use the DFT code's usual PAW data, as the ground state did."}, "notes": ["Spin–orbit coupling is left out, which can move the gradients at and beside Gd, Bi and Au. In our tests it moved some heavy elements' by next to nothing, and Bi's in Bi₂Se₃ by over half.", "The gradient at Gd is less sure than the known error says: in our tests on three metals, Gd's was 0.4 to 1.6 times the measured one.", "The gradients are those of the magnetic state, whose order, uneven filling of the orbitals or slight distortion can give a site a gradient or an asymmetry that the structure's symmetry forbids. Where it makes a site's atoms differ, the largest is given. An NQR line leaves out the hyperfine field of that order, which would split it.", "The remaining notes are on the crystal's structure and ground state.", "r²SCAN can choose the wrong magnetic order, or give one to a crystal that really has none."], "values": {"sites": {"Gd": {"Vzz_1e21_V_per_m2": -6.96, "asymmetry": 0.47, "isotope": "155Gd", "quadrupole_coupling_size_MHz": 214, "highest_NQR_line_MHz": 111}, "Bi": {"Vzz_1e21_V_per_m2": 24.2, "asymmetry": 0.21, "Vzz_axis": "at 63° to its shortest bond (to O)", "isotope": "209Bi", "quadrupole_coupling_size_MHz": 247, "highest_NQR_line_MHz": 41.0}, "Au": {"Vzz_1e21_V_per_m2": 12.6, "asymmetry": 0.65, "isotope": "197Au", "quadrupole_coupling_size_MHz": 167, "highest_NQR_line_MHz": 89.2}, "O1": {"Vzz_1e21_V_per_m2": 11.8, "asymmetry": 0.23, "isotope": "17O", "quadrupole_coupling_size_MHz": 7.28, "highest_NQR_line_MHz": 2.16}, "O2": {"Vzz_1e21_V_per_m2": 12.7, "asymmetry": 0.19, "isotope": "17O", "quadrupole_coupling_size_MHz": 7.88, "highest_NQR_line_MHz": 2.35}, "O3": {"Vzz_1e21_V_per_m2": 3.61, "asymmetry": 0.4, "isotope": "17O", "quadrupole_coupling_size_MHz": 2.24, "highest_NQR_line_MHz": 0.652}}}, "structure": {"cell": {"a": 3.69, "b": 5.631, "c": 7.133, "alpha": 89.87, "beta": 103.03, "gamma": 91.55}, "sites": [["Gd", "2i", 0.389, 0.4716, 0.732], ["Bi", "1a", 0, 0, 0], ["Au", "1b", 0, 0, 0.5], ["O", "2i", 0.1295, 0.7948, 0.297], ["O", "2i", 0.1585, 0.3088, 0.3917], ["O", "2i", 0.477, 0.7359, 0.9755]], "relaxed_in": "r²SCAN", "starting_structure": "a calculated one, made by putting other elements into a structure from the Materials Project or the Crystallography Open Database and relaxing it with the learned potential PET-OMat"}, "ground_state": {"method": "r²SCAN", "program": "dft", "energy_above_hull_meV_per_atom": 35, "magnetic_order": "antiferromagnetic"}, "notes_on_the_results": {"notes": ["The gradients are for atoms at rest. Vzz is the tensor's principal value of largest size. A coupling is the size of eQVzz/h, for the isotope's tabulated quadrupole moment Q (Stone, IAEA, INDC(NDS)-0833, 2021, and for Bi arXiv:2503.19488). A site's number counts its element's sites in the structure's order.", "By Löwdin's projections in the DFT code, Bi's p orbital along the axis of Vzz holds 0.49 electrons, and the two across it 0.53 each on average. These counts move charge from anions to cations, so they compare only between sites with like neighbours, and to about 0.03 electron. In our tests an imbalance of under 0.2 electron followed the gradient poorly.", "The gradient at Au is less sure than the known error says. Those of linear gold(I) were 11 to 38% too small, and those of square-planar gold(III) up to 1.9 mm/s off, most of all where the measured one is near zero.", "The remaining notes are on the crystal's structure and ground state.", "At its size, the gap in r²SCAN is typically 20 to 40% too narrow, by our tests, and can be under half the real one."]}, "run_times": {"this_property": ["r²SCAN single point with electric field gradients (20 atoms, 128 k-points, spin-polarised): 1.8 min on 16 vCPUs (Intel Xeon).", "r²SCAN single point (20 atoms, 128 k-points, spin-polarised): 62 s on 16 vCPUs (Intel Xeon).", "Together these used 45 vCPU-minutes."]}}